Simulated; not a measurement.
{"series": "Capture at the levels of H_i in bulk hexagonal BN", "what_changes": "the charge", "about": "These values are gathered from the members' own records, and the series may have further members that aren't given here. A pair of members is compared in the methods that have both. The methods disagree on it if two put it in opposite orders, each by more than any stated margin, and it's otherwise too close to tell if one is within that margin. Signs are counted likewise. A percentage is null where the mean size is within the margin. Agreement between methods doesn't show that they're right.", "quantities": [{"quantity": "the level above the valence band, in eV", "methods_and_checks": ["DFT, in supercells of 120 to 224 sites, with the screened hybrid HSE06, r²SCAN with 1/ε∞ of exact exchange (DD-r²SCAN), the middle-range hybrid HISS and plain r²SCAN. Each has its own band edges and its own curves, along the line between the two charges' minima. A small v is a vacancy. HSE06's levels passed their lab check, missing 55 measured ones, mostly in Si, Ge and GaN, by 0.13 eV on average (10% of the gap), while HISS's and r²SCAN's failed it. HSE06's differences within a host missed by 0.14 eV, nearly their own mean size, its only three in oxides were about 0.4 eV too shallow, and no gate oxide or silicon nitride was checked."], "members": [{"member": "(+1/0)", "note": "0 is never the stable charge. Its own record has further notes.", "HSE06": 3.61, "DD-r²SCAN": 4.2, "HISS": 4.2, "r²SCAN": 2.9}, {"member": "(0/-1)", "note": "0 is never the stable charge. Its own record has further notes.", "HSE06": 2.48, "DD-r²SCAN": 3.09, "HISS": 2.85, "r²SCAN": 2.02}], "agreement": {"margin": 0.03, "all methods": {"on_each_member's_sign": {"agree": 2, "disagree": 0}, "on_each_pair's_order": {"disagree": 0}}, "DD-r²SCAN against HSE06": {"on_each_member's_sign": {"agree": 2, "disagree": 0}, "on_each_pair's_order": {"disagree": 0}, "mean_absolute_difference_as_percent_of_the_mean_size": 19.7, "mean_absolute_difference_in_changes_between_members_as_percent_of_their_mean_size": 1.8}, "HISS against HSE06": {"on_each_member's_sign": {"agree": 2, "disagree": 0}, "on_each_pair's_order": {"disagree": 0}, "mean_difference": 0.48, "mean_absolute_difference_as_percent_of_the_mean_size": 15.8, "mean_absolute_difference_in_changes_between_members_as_percent_of_their_mean_size": 19.5}, "r²SCAN against HSE06": {"on_each_member's_sign": {"agree": 2, "disagree": 0}, "on_each_pair's_order": {"disagree": 0}, "mean_difference": -0.585, "mean_absolute_difference_as_percent_of_the_mean_size": 19.2, "mean_absolute_difference_in_changes_between_members_as_percent_of_their_mean_size": 22.1}}}, {"quantity": "the mean of the two charges' relaxation energies, in eV", "methods_and_checks": ["DFT, in supercells of 120 to 224 sites, with the screened hybrid HSE06, r²SCAN with 1/ε∞ of exact exchange (DD-r²SCAN), the middle-range hybrid HISS and plain r²SCAN. Each has its own band edges and its own curves, along the line between the two charges' minima. A small v is a vacancy. These missed their lab check: 20 in HSE06, mostly in GaN, were too large by 0.17 eV on average (53% of their mean), as an offset and not a factor, though changes within a host were good to 28%."], "members": [{"member": "(+1/0)", "note": "0 is never the stable charge. Its own record has further notes.", "HSE06": 2.22, "DD-r²SCAN": 2.45, "HISS": 2.52, "r²SCAN": 2.07}, {"member": "(0/-1)", "note": "0 is never the stable charge. Its own record has further notes.", "DD-r²SCAN": 1.12, "HISS": 1.18, "r²SCAN": 0.86}]}, {"quantity": "the classical barrier to capturing an electron, in eV, where the level is in the gap and the curves give one under 2.5", "methods_and_checks": ["DFT, in supercells of 120 to 224 sites, with the screened hybrid HSE06, r²SCAN with 1/ε∞ of exact exchange (DD-r²SCAN), the middle-range hybrid HISS and plain r²SCAN. Each has its own band edges and its own curves, along the line between the two charges' minima. A small v is a vacancy. These missed their lab check: half of 16 in HSE06 were 0.12 to 2.3 eV where the measured activation energy is under 0.09, so a high one doesn't show that the real capture is slow."], "members": [{"member": "(+1/0)", "note": "0 is never the stable charge. Its own record has further notes. HSE06's, HISS's and r²SCAN's rest on an extended curve.", "HSE06": 0.04, "HISS": 0.01, "r²SCAN": 0.02}, {"member": "(0/-1)", "note": "0 is never the stable charge. Its own record has further notes. HSE06's rests on an extended curve."}]}, {"quantity": "the classical barrier to capturing a hole, in eV, where the level is in the gap and the curves give one under 2.5", "methods_and_checks": ["DFT, in supercells of 120 to 224 sites, with the screened hybrid HSE06, r²SCAN with 1/ε∞ of exact exchange (DD-r²SCAN), the middle-range hybrid HISS and plain r²SCAN. Each has its own band edges and its own curves, along the line between the two charges' minima. A small v is a vacancy. These missed their lab check: half of 16 in HSE06 were 0.12 to 2.3 eV where the measured activation energy is under 0.09, so a high one doesn't show that the real capture is slow."], "members": [{"member": "(+1/0)", "note": "0 is never the stable charge. Its own record has further notes.", "r²SCAN": 0.01}, {"member": "(0/-1)", "note": "0 is never the stable charge. Its own record has further notes. In HSE06 the carrier moves to other atoms on the way to the valence band, and the curves follow it."}]}]}